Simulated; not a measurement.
{"formula": "Sr2NbN3", "space_group": "C2/c", "property": "Bader charges", "method": {"name": "r²SCAN, with Bader's analysis of the density", "program": "our DFT code", "known_error": "In our tests on over 100 crystals, our DFT code's and VASP's mean charges of an element differed by 0.01 e in the median, and by about 0.3 e at most, in perchlorates, where our DFT code's match a calculation with all the electrons."}, "notes": ["Sites are numbered by element in the order of the structure's list, and are given only where an element's atoms differ by 0.05 e or more.", "A Bader charge is not an oxidation state: in a salt it's usually smaller, and in an alloy it also counts how the atoms share the space.", "Our own script averages the atoms' charges, and gives any maximum of the density on a bond between two like atoms of a non-metal or metalloid to those atoms.", "The remaining notes are on the crystal's structure and ground state.", "The gap in r²SCAN is typically 20 to 30% too narrow, by our tests."], "caution": "The crystal's structure or ground state is in some doubt; see the notes after the results.", "structure": {"cell": {"a": 6.022, "b": 11.237, "c": 12.567, "beta": 92.53}, "sites": [["Sr", "8f", 0.2301, 0.1157, 0.4227], ["Sr", "8f", 0.2414, 0.2017, 0.8578], ["Nb", "8f", 0.2333, 0.4987, 0.3368], ["N", "4e", 0, 0.5874, 0.25], ["N", "4e", 0, 0.998, 0.25], ["N", "8f", 0.1669, 0.338, 0.3749], ["N", "8f", 0.2097, 0.0929, 0.0406]], "relaxed_in": "r²SCAN", "starting_structure": "a calculated one from the Materials Project"}, "values": {"mean_charges_e": {"Sr": 1.49, "Nb": 2.18, "N": -1.72}, "charges_of_unlike_sites_e": {"N1": -1.74, "N2": -1.73, "N3": -1.74, "N4": -1.69}, "mean_basin_volumes_Å3": {"Sr": 18.4, "Nb": 12.1, "N": 19.1}}, "ground_state": {"method": "r²SCAN", "program": "our DFT code", "energy_above_hull_meV_per_atom": 0, "magnetic_order": "none"}, "notes_on_the_results": {"notes": ["The remaining notes are on the crystal's structure and ground state.", "Learned potentials relaxed some other structures of this formula and put them higher, and DFT didn't calculate them, so one may still be lower."]}, "run_times": {"this_property": ["Our DFT code, r²SCAN single point with Bader charges (24 atoms, 108 k-points): 15 s on 16 vCPUs (Intel Xeon)."]}}